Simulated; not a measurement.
{"formula": "SrSn(AsO4)2", "space_group": "C2/m", "property": "relaxed structure and formation energy", "method": {"name": "r²SCAN", "program": "dft", "known_error": "On oxides and halides in our tests, it missed measured formation enthalpies by 0.07 eV per atom and volumes by 1% on average. Its competing phases and elements may have used any of our builds. Put on one zero, their energies agreed within 0.13 meV per atom in nine of ten, but about one magnetic run in fifty ended in another state."}, "notes": ["A learned potential took the relaxation's first steps, and DFT finished it. No distortion of lower symmetry was looked for, except any that an order of spins or orbitals brings, so the crystal may be unstable against one.", "The values with spin–orbit coupling rest on a further run, with no atom moved. All the others leave it out.", "The hull is built from a list of measured and predicted phases of these elements, in the same method. Most of those were relaxed by a learned potential and then loosely by DFT, which in a few left the potential's cell as it was.", "A label such as O1 counts that element's sites, in the structure's order.", "Our list of phases has no other structure of this formula, so none was compared.", "The gap in r²SCAN is typically 20 to 30% too narrow, by our tests."], "values": {"formation_energy_eV_per_atom": -1.903, "energy_above_hull_meV_per_atom": 15, "cohesive_energy_eV_per_atom": 4.7, "band_gap_eV": 3.47, "gap_is_direct": false, "least_direct_gap_eV": 3.61, "density_g_per_cm3": 4.69, "volume_Å3_per_atom": 14.29, "magnetic_order": "none", "formation_energy_with_spin_orbit_eV_per_atom": -1.9, "band_gap_with_spin_orbit_eV": 3.47, "least_direct_gap_with_spin_orbit_eV": 3.61, "dimensions_of_bonding": 3, "is_polar": false, "nearest_neighbours_Å": {"As–O": 1.65, "Sn–O": 2.01, "Sr–O": 2.56}, "neighbours": {"Sr": "10 O (2 at 2.56, 4 at 2.63 and 4 at 3.26 Å)", "Sn": "6 O (2 at 2.01 and 4 at 2.07 Å) [SnO₆ octahedron, angles 82 to 98°]", "As": "4 O (1 at 1.65, 1 at 1.68 and 2 at 1.71 Å) [AsO₄ tetrahedron, angles 106 to 122°]", "O1": "1 As at 1.68 Å and 1 Sn at 2.01 Å (As–O–Sn 131°)", "O2": "1 As at 1.65 Å and 3 Sr (1 at 2.56 and 2 at 3.26 Å)", "O3": "1 As at 1.71 Å, 1 Sn at 2.07 Å (As–O–Sn 129°) and 1 Sr at 2.63 Å"}, "shortest_distances_of_other_pairs_Å": {"Sr–As": 3.62, "Sr–Sn": 3.8}, "lowest_mixture_of_other_formulas": [{"formula": "SrAs2O6", "space_group": "P6_3/mcm", "share_of_atoms": 0.75, "formation_energy_eV_per_atom": -1.934, "structure_is_from": "the Materials Project"}, {"formula": "SnO2", "space_group": "P4_2/mnm", "share_of_atoms": 0.25, "formation_energy_eV_per_atom": -1.869, "structure_is_from": "the Materials Project"}], "energy_above_that_mixture_meV_per_atom": 15}, "structure": {"cell": {"a": 8.182, "b": 5.52, "c": 7.607, "beta": 93.35}, "sites": [["Sr", "2a", 0, 0, 0], ["Sn", "2c", 0, 0, 0.5], ["As", "4i", 0.3707, 0, 0.7181], ["O", "4i", 0.2455, 0, 0.5344], ["O", "4i", 0.2979, 0, 0.916], ["O", "8j", 0.0098, 0.2471, 0.296]], "relaxed_in": "r²SCAN", "before_relaxation": {"source": "a calculated one, made by putting other elements into a structure from the Materials Project or the Crystallography Open Database and relaxing it with the learned potential PET-OMat", "space_group": "C2/m", "cell": {"a": 8.416, "b": 5.601, "c": 7.712, "beta": 92.19}, "sites": [["Sr", "2a", 0, 0, 0], ["Sn", "2c", 0, 0, 0.5], ["As", "4i", 0.3638, 0, 0.7174], ["O", "4i", 0.2421, 0, 0.5337], ["O", "4i", 0.2898, 0, 0.9166], ["O", "8j", 0.0159, 0.2466, 0.2953]]}}, "notes_on_the_results": {"notes": ["Through its 10 O, Sr shares edges with 6 Sr, 2 Sn and 4 As, and corners with 2 As. Through its 6 O, Sn shares edges with 2 Sr, and corners with 6 As. Through its 4 O, As shares edges with 2 Sr, and corners with 1 Sr and 3 Sn.", "The formation energy is relative to fcc Sr (ferromagnetic in r²SCAN, unlike the real metal; the moments lower that metal by about 8 meV per Sr atom), grey Sn, black As (not its usual form) and O₂ molecules.", "No moments survive from a start with parallel spins.", "The band gap is indirect, from the zone-boundary point k = (1, 0, 0) to Γ. The least direct gap lies at Γ. Here k is in the reciprocal axes of the conventional cell."]}, "run_times": {"relaxation_and_ground_state": ["The learned potential PET-MAD, first guess at the structure, which DFT may not use (12 atoms): 14 s on 4 vCPUs (AMD EPYC).", "r²SCAN single point, 3 runs (12 atoms): from 7 s (48 k-points) to 14 s (240 k-points) on 4 vCPUs (AMD EPYC), summing to 34 s.", "r²SCAN relaxation (12 atoms, 63 k-points, 7 steps): 10 s on 4 vCPUs (AMD EPYC).", "r²SCAN single point with band energies (12 atoms, 63 k-points, bands at 131 k-points): 8 s on 16 vCPUs (AMD EPYC).", "r²SCAN single point with band energies (12 atoms, 63 k-points, bands at 30 k-points): 9 s on 4 vCPUs (AMD EPYC).", "r²SCAN+SOC single point with band energies (12 atoms, 48 k-points, bands at 11 k-points): 7 s on 16 vCPUs (AMD EPYC).", "Together these used 8.5 vCPU-minutes."]}}